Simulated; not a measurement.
{"material": "amorphous Sc₀.₇Mg₀.₃O₁.₃₅ on monolayer WS₂", "family": "amorphous insulators on monolayer channels", "design": {"channel": "WS2", "host": "Sc", "guest": "Mg", "share": 0.3, "nitrogen": 0}, "what": "one periodic stack of amorphous Sc₀.₇Mg₀.₃O₁.₃₅ and monolayer WS₂, with two interfaces", "formula": "Mg16Sc38W12H8O77S24", "method": "A stack is periodic, with one perfect trigonal prismatic sheet of 12 formula units between the two faces of a film of the insulator. The film was melted and quenched alone by the learned potential PET-MAD, with every mass set to 25 u, and four hydrogens on each face, which extra anions balance (two H₂O in an oxide). Restraints kept it within 21 Å, the anions apart, and each hydrogen on an anion near its face. That potential, with D3's dispersion, laid the sheet on the film and set the stack's height. Then r²SCAN+rVV10 relaxed its atoms for up to about eight steps at Γ, and r²SCAN at one other k-point lined up the sheet and the film's middle by the potentials at their atoms. The insulator's edges are medians over 6 cells of the glass alone, which PET-MAD quenched and r²SCAN relaxed. They are from PBE0 with 1/ε∞ of exact exchange, in one snapshot of PET-MAD's zero-point and 300 K vibrations. The sheet is cut from the 2H crystal, as r²SCAN+rVV10 relaxes that. Its edges are the free sheet's in HSE06, each moved as spin–orbit coupling moves r²SCAN's. The code is our DFT code, but for the crystal, the spin–orbit shifts and the glass's ε∞, which are VASP's.", "check_against_measurements": {"summary": "This method failed its check, against 20 barriers for holes by photoemission on MoS₂ and WS₂ of one or more layers. A change of insulator was 1.31 eV off (root mean square), where 0.5 was allowed and predicting no change gives 1.28. The values were 1.0 eV off, and the worst, one each of TiO₂ and ZnO, 2.5 eV. Three changes of channel on silica were 0.95 eV off, against 0.57. Six conduction edges by internal photoemission were from 0.4 eV too low to 1.4 eV too high. These figures are from before hydrogen was tethered to the anions in the melt. The channel's gap, which the barrier for electrons subtracts, is unchecked, as are the density, the permittivity and the bonds.", "properties": {}}, "caveats": ["The barriers rest on the dipoles of the film's faces, which the potential and the assumed amount of hydrogen set, and the standard errors leave that out. The potential feels no long-range field, and nothing keeps a film unpolarised. So a stack's barriers are for the film's middle, between faces whose own can differ by 2 eV. An insulator that is grown on a sheet may meet it quite differently, and its screening of the sheet's gap isn't included.", "A stack has a gap if r²SCAN gives it over 0.3 eV at its one k-point. The others are averaged in, and the mean is unsound if they are the majority.", "By our own rule, a cell is partly crystallised if its cations' strongest Bragg peak is over half a perfect crystal's. Glassy ones have 0.15 to 0.4 of it, and some lie between.", "The hybrid's gaps of these glasses can miss those of real films by about 2 eV either way. Silica's is 9.9 eV against a measured 8.9 (Afanas'ev and Stesmans, 2000).", "The quick quench leaves defects in some films, such as molecules of water, or silicon with under four anions."], "this_stack": {"electron_barrier_ev": 2.91, "hole_barrier_ev": 0.845, "r2scan_gap_at_one_k_point_ev": 1.98}, "mean_of_all_stacks": {"electron_barrier_ev": 2.591, "hole_barrier_ev": 1.164, "percent_with_a_gap": 100.0}, "partly_crystallised": false, "strongest_bragg_peak_of_the_cations": 0.219, "closest_pair_across_without_hydrogen": {"atoms": "S–O", "angstrom": 2.83}, "hydrogens_on_no_anion": 0, "oxygens_with_two_or_more_hydrogens": 0, "quench_ps": 15.0, "structure_from_learned_potential": {"lattice_angstrom": [[10.97, 0.0, 0.0], [-5.485, 9.5, 0.0], [0.0, 0.0, 23.994]], "sites_fractional": [["W", 0.1825, 0.675, 0.0557], ["S", 0.8499, 0.3419, 0.9904], ["S", 0.8507, 0.3444, 0.1205], ["W", 0.3501, 0.0077, 0.0563], ["S", 0.0176, 0.6759, 0.9896], ["S", 0.015, 0.6752, 0.1203], ["W", 0.183, 0.1748, 0.0563], ["S", 0.8507, 0.8427, 0.9892], ["S", 0.85, 0.8416, 0.1195], ["W", 0.349, 0.5097, 0.0568], ["S", 0.0181, 0.1756, 0.9905], ["S", 0.016, 0.1751, 0.1207], ["W", 0.5169, 0.8421, 0.0562], ["S", 0.1832, 0.5089, 0.9909], ["S", 0.1814, 0.5084, 0.1217], ["W", 0.5156, 0.3416, 0.0553], ["S", 0.187, 0.0108, 0.9908], ["S", 0.1824, 0.0076, 0.1209], ["W", 0.6834, 0.6764, 0.0545], ["S", 0.3473, 0.3435, 0.9922], ["S", 0.3503, 0.3421, 0.1212], ["W", 0.8503, 0.0085, 0.0551], ["S", 0.515, 0.6751, 0.9913], ["S", 0.518, 0.6762, 0.1211], ["W", 0.6847, 0.1755, 0.0561], ["S", 0.351, 0.8419, 0.9909], ["S", 0.3495, 0.8414, 0.1212], ["W", 0.8505, 0.5097, 0.0546], ["S", 0.5176, 0.1731, 0.9918], ["S", 0.5172, 0.1765, 0.1206], ["W", 0.0169, 0.8418, 0.0546], ["S", 0.682, 0.5078, 0.9896], ["S", 0.6825, 0.5095, 0.1179], ["W", 0.0169, 0.3423, 0.0557], ["S", 0.6828, 0.0086, 0.9906], ["S", 0.6845, 0.0092, 0.121], ["O", 0.8454, 0.8842, 0.4659], ["Sc", 0.6328, 0.5164, 0.5907], ["Sc", 0.2852, 0.216, 0.7526], ["Sc", 0.6666, 0.7907, 0.7931], ["O", 0.0889, 0.8112, 0.7507], ["O", 0.6758, 0.1956, 0.243], ["Sc", 0.1455, 0.3845, 0.3101], ["O", 0.8397, 0.1815, 0.7204], ["Mg", 0.1295, 0.6452, 0.4909], ["O", 0.7514, 0.0026, 0.6137], ["Mg", 0.5389, 0.544, 0.3762], ["Sc", 0.2195, 0.9234, 0.6745], ["O", 0.2827, 0.6815, 0.7891], ["O", 0.3725, 0.1218, 0.7941], ["O", 0.9597, 0.306, 0.2699], ["Sc", 0.8836, 0.2868, 0.4165], ["O", 0.5005, 0.5343, 0.53], ["O", 0.4587, 0.661, 0.6401], ["Sc", 0.8975, 0.0284, 0.7176], ["O", 0.0765, 0.9997, 0.8692], ["Mg", 0.7447, 0.1715, 0.643], ["Sc", 0.6133, 0.3302, 0.3859], ["Sc", 0.133, 0.685, 0.3306], ["O", 0.3146, 0.983, 0.5999], ["Sc", 0.3779, 0.7172, 0.7073], ["O", 0.8862, 0.8261, 0.3586], ["O", 0.9413, 0.589, 0.3056], ["O", 0.7085, 0.3028, 0.4513], ["O", 0.3716, 0.8916, 0.7012], ["O", 0.6757, 0.8716, 0.7182], ["O", 0.4602, 0.3719, 0.6313], ["O", 0.7447, 0.2521, 0.3481], ["O", 0.5463, 0.9985, 0.7993], ["O", 0.4756, 0.6285, 0.7609], ["Sc", 0.0488, 0.347, 0.7002], ["Sc", 0.3605, 0.6002, 0.5613], ["O", 0.1955, 0.2818, 0.4546], ["O", 0.6887, 0.6165, 0.6713], ["O", 0.0483, 0.7686, 0.5125], ["O", 0.2961, 0.6185, 0.4767], ["Mg", 0.5442, 0.2948, 0.8219], ["O", 0.9206, 0.1547, 0.5292], ["Mg", 0.4758, 0.0705, 0.739], ["O", 0.2345, 0.3798, 0.5682], ["Sc", 0.4531, 0.8142, 0.455], ["Sc", 0.3885, 0.8392, 0.8405], ["O", 0.1669, 0.1939, 0.3255], ["O", 0.9843, 0.6087, 0.8355], ["Mg", 0.2811, 0.064, 0.8696], ["Sc", 0.4724, 0.1895, 0.6113], ["Sc", 0.8293, 0.3899, 0.2776], ["Mg", 0.2266, 0.4644, 0.4251], ["O", 0.6689, 0.9555, 0.326], ["Sc", 0.4919, 0.5034, 0.7031], ["O", 0.0573, 0.0025, 0.5509], ["O", 0.1454, 0.0083, 0.4306], ["O", 0.5807, 0.7299, 0.4121], ["O", 0.0642, 0.4219, 0.3772], ["O", 0.1836, 0.8878, 0.3228], ["Mg", 0.2703, 0.4886, 0.7899], ["Sc", 0.6585, 0.7033, 0.4908], ["O", 0.8263, 0.0036, 0.8078], ["O", 0.9013, 0.8904, 0.6591], ["Mg", 0.7839, 0.1234, 0.2827], ["O", 0.2905, 0.1329, 0.679], ["O", 0.9101, 0.1198, 0.4084], ["Sc", 0.6769, 0.8023, 0.6408], ["O", 0.7249, 0.3103, 0.804], ["O", 0.9334, 0.3516, 0.6249], ["Sc", 0.2769, 0.2129, 0.3941], ["O", 0.896, 0.2322, 0.8693], ["O", 0.2443, 0.3195, 0.833], ["O", 0.0758, 0.11, 0.7626], ["Sc", 0.2236, 0.9716, 0.5287], ["O", 0.74, 0.7377, 0.5694], ["O", 0.1639, 0.5754, 0.6887], ["Sc", 0.954, 0.7753, 0.435], ["O", 0.2688, 0.3849, 0.714], ["O", 0.4316, 0.2611, 0.8875], ["Sc", 0.8058, 0.6654, 0.2943], ["O", 0.8286, 0.7534, 0.7862], ["O", 0.9307, 0.8619, 0.2523], ["Sc", 0.7719, 0.9156, 0.3875], ["O", 0.4664, 0.3704, 0.4225], ["Sc", 0.8892, 0.7231, 0.7093], ["O", 0.6267, 0.0222, 0.4499], ["Sc", 0.8014, 0.4633, 0.5078], ["O", 0.6707, 0.4959, 0.3409], ["Sc", 0.4352, 0.7045, 0.3253], ["O", 0.5908, 0.6626, 0.2905], ["Sc", 0.6987, 0.0131, 0.5326], ["O", 0.6014, 0.2074, 0.6791], ["Sc", 0.5329, 0.1475, 0.492], ["O", 0.7742, 0.6055, 0.4636], ["Mg", 0.7042, 0.3813, 0.7266], ["O", 0.8507, 0.5658, 0.583], ["Sc", 0.0289, 0.808, 0.8307], ["O", 0.5286, 0.385, 0.7544], ["O", 0.2474, 0.6112, 0.2888], ["O", 0.5373, 0.7794, 0.8652], ["Mg", 0.3656, 0.3452, 0.5062], ["O", 0.0457, 0.1872, 0.6568], ["O", 0.7595, 0.5086, 0.2318], ["O", 0.9716, 0.4322, 0.4878], ["O", 0.6091, 0.1142, 0.563], ["Mg", 0.0649, 0.9744, 0.312], ["O", 0.1024, 0.7166, 0.4129], ["Sc", 0.0125, 0.5671, 0.6311], ["Sc", 0.0803, 0.6137, 0.7616], ["O", 0.2387, 0.8715, 0.8655], ["Sc", 0.7475, 0.1333, 0.7966], ["O", 0.4454, 0.1267, 0.3871], ["O", 0.0473, 0.7656, 0.6415], ["O", 0.3513, 0.9243, 0.479], ["O", 0.3468, 0.503, 0.358], ["O", 0.6206, 0.3492, 0.5502], ["Sc", 0.0442, 0.3642, 0.5549], ["Mg", 0.5749, 0.0426, 0.3677], ["O", 0.8954, 0.536, 0.71], ["Mg", 0.9149, 0.4113, 0.8401], ["O", 0.0525, 0.4121, 0.7825], ["Sc", 0.9397, 0.7853, 0.5777], ["O", 0.3942, 0.8353, 0.3728], ["O", 0.1566, 0.5844, 0.5707], ["Mg", 0.9504, 0.0565, 0.5989], ["O", 0.3711, 0.1735, 0.5213], ["Sc", 0.025, 0.1298, 0.8391], ["Mg", 0.2488, 0.2794, 0.6375], ["Sc", 0.2718, 0.9284, 0.3989], ["Sc", 0.0166, 0.0865, 0.4744], ["O", 0.5485, 0.8037, 0.5267], ["H", 0.9486, 0.8679, 0.2129], ["H", 0.5419, 0.5815, 0.2667], ["H", 0.6288, 0.1728, 0.2076], ["H", 0.6761, 0.4625, 0.2094], ["H", 0.5511, 0.753, 0.902], ["H", 0.8498, 0.1931, 0.9043], ["H", 0.3126, 0.3264, 0.8606], ["H", 0.4606, 0.3048, 0.9232]]}, "structure_after_r2scan": {"lattice_angstrom": [[10.97, 0.0, 0.0], [-5.485, 9.5, 0.0], [0.0, 0.0, 23.994]], "sites_fractional": [["W", 0.2237, 0.7301, 0.0584], ["S", 0.8907, 0.3967, 0.9933], ["S", 0.8919, 0.3984, 0.1245], ["W", 0.3913, 0.0631, 0.059], ["S", 0.0576, 0.7295, 0.9923], ["S", 0.0568, 0.7303, 0.1238], ["W", 0.224, 0.2297, 0.0586], ["S", 0.8908, 0.8968, 0.9918], ["S", 0.8907, 0.8971, 0.1223], ["W", 0.3899, 0.5639, 0.0593], ["S", 0.0589, 0.2309, 0.9926], ["S", 0.0572, 0.2296, 0.1238], ["W", 0.5576, 0.8972, 0.0591], ["S", 0.2242, 0.5638, 0.993], ["S", 0.223, 0.5636, 0.1244], ["W", 0.5581, 0.3976, 0.0588], ["S", 0.2255, 0.0632, 0.9932], ["S", 0.223, 0.0622, 0.1238], ["W", 0.7243, 0.7305, 0.0575], ["S", 0.3904, 0.3986, 0.9943], ["S", 0.3905, 0.3966, 0.1244], ["W", 0.8916, 0.0639, 0.0576], ["S", 0.5561, 0.7299, 0.9941], ["S", 0.5586, 0.7305, 0.1242], ["W", 0.7256, 0.2305, 0.0597], ["S", 0.3914, 0.8968, 0.9933], ["S", 0.3905, 0.8963, 0.1245], ["W", 0.8907, 0.564, 0.0582], ["S", 0.5602, 0.2297, 0.9946], ["S", 0.5578, 0.2308, 0.1244], ["W", 0.0574, 0.8962, 0.0575], ["S", 0.7237, 0.5628, 0.9922], ["S", 0.7251, 0.5665, 0.1228], ["W", 0.0577, 0.397, 0.0585], ["S", 0.7236, 0.0639, 0.9933], ["S", 0.7263, 0.0631, 0.124], ["O", 0.8345, 0.8693, 0.4641], ["Sc", 0.6226, 0.5025, 0.5894], ["Sc", 0.2752, 0.2042, 0.7519], ["Sc", 0.6568, 0.7811, 0.7922], ["O", 0.0792, 0.7991, 0.7503], ["O", 0.6841, 0.1765, 0.2341], ["Sc", 0.1389, 0.37, 0.31], ["O", 0.8312, 0.1692, 0.7192], ["Mg", 0.118, 0.6295, 0.4892], ["O", 0.7424, 0.99, 0.6128], ["Mg", 0.5297, 0.5285, 0.3771], ["Sc", 0.2071, 0.9096, 0.6733], ["O", 0.2712, 0.6691, 0.7878], ["O", 0.362, 0.109, 0.7943], ["O", 0.953, 0.2905, 0.2689], ["Sc", 0.8728, 0.2715, 0.4161], ["O", 0.4901, 0.5205, 0.5291], ["O", 0.4484, 0.647, 0.6395], ["Sc", 0.8886, 0.0159, 0.7158], ["O", 0.0671, 0.9892, 0.8694], ["Mg", 0.7351, 0.1589, 0.6423], ["Sc", 0.6033, 0.3144, 0.3848], ["Sc", 0.1231, 0.6695, 0.3279], ["O", 0.3026, 0.9692, 0.5989], ["Sc", 0.3641, 0.7024, 0.7061], ["O", 0.8746, 0.8082, 0.3569], ["O", 0.9351, 0.5753, 0.2965], ["O", 0.6981, 0.288, 0.45], ["O", 0.3588, 0.8776, 0.7007], ["O", 0.6706, 0.8606, 0.7171], ["O", 0.4502, 0.3586, 0.6305], ["O", 0.7337, 0.2367, 0.3458], ["O", 0.5378, 0.9865, 0.7968], ["O", 0.4657, 0.6179, 0.7598], ["Sc", 0.0396, 0.334, 0.6996], ["Sc", 0.3501, 0.587, 0.5606], ["O", 0.1847, 0.2666, 0.4533], ["O", 0.6789, 0.6039, 0.6704], ["O", 0.0383, 0.7536, 0.5106], ["O", 0.2858, 0.605, 0.4756], ["Mg", 0.533, 0.2825, 0.8217], ["O", 0.9104, 0.1407, 0.5272], ["Mg", 0.4638, 0.0576, 0.7376], ["O", 0.2251, 0.3666, 0.5669], ["Sc", 0.4424, 0.8005, 0.4545], ["Sc", 0.3781, 0.8283, 0.838], ["O", 0.1583, 0.179, 0.3244], ["O", 0.9741, 0.599, 0.8354], ["Mg", 0.2706, 0.0518, 0.8689], ["Sc", 0.4617, 0.1751, 0.6104], ["Sc", 0.8221, 0.3719, 0.2757], ["Mg", 0.215, 0.4495, 0.4246], ["O", 0.6555, 0.9379, 0.3252], ["Sc", 0.4818, 0.4919, 0.7022], ["O", 0.0458, 0.9871, 0.5486], ["O", 0.1342, 0.9927, 0.4285], ["O", 0.5691, 0.7157, 0.4109], ["O", 0.0529, 0.4072, 0.3759], ["O", 0.1751, 0.8727, 0.3201], ["Mg", 0.2609, 0.4773, 0.7897], ["Sc", 0.6481, 0.6895, 0.4902], ["O", 0.815, 0.9925, 0.8082], ["O", 0.8927, 0.8775, 0.6574], ["Mg", 0.7793, 0.108, 0.2845], ["O", 0.2812, 0.1193, 0.6791], ["O", 0.8982, 0.1038, 0.4055], ["Sc", 0.6664, 0.7891, 0.6396], ["O", 0.7141, 0.2985, 0.8036], ["O", 0.9231, 0.338, 0.6239], ["Sc", 0.2677, 0.1975, 0.3932], ["O", 0.888, 0.2235, 0.8701], ["O", 0.2328, 0.3079, 0.8333], ["O", 0.0653, 0.0994, 0.7621], ["Sc", 0.2131, 0.9566, 0.5271], ["O", 0.7299, 0.724, 0.5685], ["O", 0.1519, 0.5617, 0.6879], ["Sc", 0.9426, 0.7597, 0.4339], ["O", 0.2587, 0.3725, 0.7135], ["O", 0.4214, 0.2485, 0.8887], ["Sc", 0.7946, 0.6477, 0.2928], ["O", 0.8209, 0.7454, 0.7856], ["O", 0.9218, 0.8459, 0.2512], ["Sc", 0.7609, 0.8984, 0.3865], ["O", 0.4573, 0.3537, 0.4221], ["Sc", 0.8776, 0.7097, 0.7079], ["O", 0.6173, 0.0089, 0.4492], ["Sc", 0.791, 0.4485, 0.5068], ["O", 0.6694, 0.4881, 0.3436], ["Sc", 0.4279, 0.6896, 0.3256], ["O", 0.5808, 0.6452, 0.2895], ["Sc", 0.6885, 0.9998, 0.5318], ["O", 0.5913, 0.1941, 0.6784], ["Sc", 0.5224, 0.1345, 0.4914], ["O", 0.7629, 0.5914, 0.4637], ["Mg", 0.6931, 0.3687, 0.7257], ["O", 0.8402, 0.5514, 0.5816], ["Sc", 0.0154, 0.7968, 0.8289], ["O", 0.5169, 0.3719, 0.754], ["O", 0.2404, 0.5958, 0.2882], ["O", 0.523, 0.766, 0.8639], ["Mg", 0.3559, 0.3309, 0.505], ["O", 0.0365, 0.1744, 0.6551], ["O", 0.7249, 0.4715, 0.2325], ["O", 0.9614, 0.4168, 0.4864], ["O", 0.597, 0.0998, 0.5622], ["Mg", 0.055, 0.9581, 0.3116], ["O", 0.0896, 0.7011, 0.4099], ["Sc", 0.0011, 0.5526, 0.6299], ["Sc", 0.0692, 0.602, 0.7607], ["O", 0.2343, 0.8619, 0.8688], ["Sc", 0.738, 0.1227, 0.795], ["O", 0.4343, 0.1114, 0.3845], ["O", 0.035, 0.7506, 0.6408], ["O", 0.3411, 0.9111, 0.4771], ["O", 0.337, 0.4859, 0.3582], ["O", 0.609, 0.3346, 0.5485], ["Sc", 0.0341, 0.3495, 0.5542], ["Mg", 0.5643, 0.0261, 0.3681], ["O", 0.8845, 0.523, 0.7094], ["Mg", 0.905, 0.4008, 0.8391], ["O", 0.0419, 0.4, 0.7821], ["Sc", 0.9296, 0.7711, 0.5764], ["O", 0.3832, 0.8193, 0.3721], ["O", 0.1455, 0.5694, 0.5696], ["Mg", 0.9409, 0.0423, 0.5973], ["O", 0.3597, 0.1586, 0.5203], ["Sc", 0.0142, 0.119, 0.8382], ["Mg", 0.2395, 0.2673, 0.6364], ["Sc", 0.2606, 0.9124, 0.3968], ["Sc", 0.0065, 0.0717, 0.4724], ["O", 0.5391, 0.7901, 0.526], ["H", 0.9477, 0.8544, 0.2126], ["H", 0.5296, 0.562, 0.2668], ["H", 0.5843, 0.135, 0.2296], ["H", 0.6301, 0.4132, 0.2194], ["H", 0.549, 0.7564, 0.9013], ["H", 0.8363, 0.1791, 0.9036], ["H", 0.3011, 0.3133, 0.8605], ["H", 0.4486, 0.2994, 0.9231]]}, "definitions": "The barrier for holes is the channel's valence edge less the insulator's, and that for electrons is the insulator's conduction edge less the channel's. By our own rule, the glass's valence edge passes over one filled level for every 20 anions, which in oxides usually puts it 0.2 to 0.7 eV under the highest, and with nitrogen can put it further. Its conduction edge passes over up to as many empty levels that are spread over fewer than ten atoms.", "run_times": ["r²SCAN and HSE06 on the channel in our DFT code, 2 runs (3 to 12 atoms): 22 to 28 s each on 16 vCPUs (AMD EPYC, Intel Xeon).", "melt, quench and vibrations of the glass with PET-MAD, 6 runs (113 atoms): 2,331 to 2,720 s each on 4 vCPUs (AMD EPYC).", "r²SCAN relaxation of the glass in our DFT code, 6 runs (113 atoms): 90 to 636 s each on 16 vCPUs (AMD EPYC).", "levels of the glass in our DFT code, once with HSE06 and twice with dielectric-dependent PBE0, 6 runs (113 atoms): 336 to 521 s each on 16 vCPUs (AMD EPYC).", "melt and quench of the film with PET-MAD, 16 runs (139 atoms): 885 to 2,662 s each on 4 vCPUs (AMD EPYC, Intel Xeon).", "relaxation of the sheet on the film with PET-MAD and D3, 16 runs (175 atoms): 467 to 805 s each on 4 vCPUs (AMD EPYC).", "r²SCAN+rVV10 relaxation of the stack in our DFT code, 16 runs (175 atoms): 71 to 154 s each on 16 vCPUs (AMD EPYC, Intel Xeon)."]}